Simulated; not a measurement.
{"formula": "LaNi2Sb2", "space_group": "C2/m", "property": "plasma frequency and Fermi velocity", "method": {"name": "r²SCAN", "program": "The DFT code and BoltzTraP2 26.3.1", "known_error": "In our tests on 28 metals, its plasma frequencies missed the measured ones by 13% in the median and were mostly too high, most of all in the magnets Fe and FeSn, at 1.7 and 2.6 times the measured."}, "notes": ["BoltzTraP2 interpolated the bands from 544 irreducible k-points. The sums over the Fermi surface are at 300 K, without spin–orbit coupling. The plasma frequency is Drude's, unscreened. All electrons are taken to have one mean free path λ, which isn't calculated. Correlations that make electrons heavier are left out."], "caution": "The crystal's structure or ground state is in some doubt; see the notes after the results.", "structure": {"cell": {"a": 6.208, "b": 6.331, "c": 5.982, "beta": 118.88}, "sites": [["La", "2a", 0, 0, 0], ["Ni", "4h", 0, 0.2092, 0.5], ["Sb", "4i", 0.3888, 0, 0.7162]], "relaxed_in": "r²SCAN", "starting_structure": "a calculated one from the Alexandria database"}, "values": {"plasma_frequency_eV": 3.92, "rms_fermi_velocity_1e5_m_per_s": 5.18, "resistivity_times_mean_free_path_1e-16_ohm_m2": 17.0, "lowest_plasma_frequency_eV": 3.51, "highest_plasma_frequency_eV": 4.17, "resistivity_times_mean_free_path_along_best_axis_1e-16_ohm_m2": 15.0, "resistivity_times_mean_free_path_along_worst_axis_1e-16_ohm_m2": 20.0}, "ground_state": {"method": "r²SCAN", "program": "dft", "energy_above_hull_meV_per_atom": 31, "magnetic_order": "none"}, "notes_on_the_results": {"notes": ["The plasma frequency is 4.17 eV at 8° from [101], 4.04 at 6° from [10−1] and 3.51 along b, with a root mean square of 3.92. On their own k-mesh, these sums have 0.45 states per eV and atom at the Fermi level.", "The resistivity times λ is 15.0 × 10⁻¹⁶ Ω m² at 18° from the normal to the ab plane, 16.7 at 18° from a and 20.0 along b, with a harmonic mean of 17.0.", "The remaining notes are on the crystal's structure and ground state.", "The crystal lies 31 meV per atom above another structure of this formula, one built by analogy with a form of PrNi₂Sb₂, in space group P4/nmm."]}, "run_times": {"this_property": ["r²SCAN single point with band energies (5 atoms, 490 k-points, bands at 216 k-points): 33 s on 4 vCPUs (Intel Xeon).", "r²SCAN single point with band energies, 2 runs (5 atoms, 490 k-points): 9 s (bands at 544 k-points) and 9 s (bands at 320 k-points) on 16 vCPUs (Intel Xeon).", "BoltzTraP2, band interpolation and Boltzmann transport, 2 runs (5 atoms, 4 bands): 7 s (216 irreducible k-points) and 9 s (544 irreducible k-points) on 4 vCPUs (Intel Xeon).", "Together these used 8.1 vCPU-minutes."]}}